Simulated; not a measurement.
{"formula": "AgBi2NbO6", "space_group": "P2_1/c", "property": "electronic permittivity and Born charges", "method": {"name": "HSE06 perturbation theory, with the ions held, on the structure from r²SCAN", "program": "dft", "known_error": "In our tests of HSE06 on 19 crystals without moments, the electronic permittivity was typically 2% from the measured one, and at worst 35% too low."}, "notes": ["The indices and the reflectance, at normal incidence, hold well below the gap and above the vibrations, and the polarisability is by Clausius and Mossotti's relation. A single permittivity is a mean over directions, and the single index and the reflectance follow from the mean electronic permittivity. The principal indices are listed lowest first, and the birefringence is their spread.", "Tensors have x along a and y in the plane of a and b, and a Born tensor is that of the atom at its site's listed position, with a row for each direction of the field. An element's sites are numbered in the structure's order.", "The values leave out spin–orbit coupling.", "The remaining notes are on the crystal's structure and ground state.", "r²SCAN puts Cu's and Ag's filled d levels too high, so such a compound's gap is typically 0.8 to 1.5 eV too narrow, and can close.", "With spin–orbit coupling a gap in r²SCAN is usually too narrow, so it needn't be nearer the real one than the gap without."], "caution": "Some of these results are doubtful; see the notes after them.", "values": {"electronic_permittivity": 5.73, "refractive_index": 2.39, "principal_refractive_indices": [2.348, 2.368, 2.466], "birefringence": 0.118, "reflectance_below_the_gap": 0.169, "electronic_polarisability_Å3_per_formula_unit": 21.5, "electronic_permittivity_tensor": [[5.6, 0, 0.2], [0, 5.61, 0], [0.2, 0, 5.99]], "born_charges_e": [{"site": "Ag", "mean": 1.26, "tensor": [[1.56, 0.13, -0.13], [0.07, 1.4, -0.45], [-0.21, -0.54, 0.81]]}, {"site": "Bi", "mean": 4.64, "tensor": [[4.64, 0.19, 0.35], [0.09, 4.51, 0.27], [0.14, 0.48, 4.78]]}, {"site": "Nb", "mean": 7.83, "tensor": [[7.59, 0.2, 0.51], [0.56, 6.98, 0.76], [0.74, 0.18, 8.92]]}, {"site": "O1", "mean": -3.02, "tensor": [[-3.73, 0.38, -1.03], [0.39, -2.5, 0.27], [-1.08, 0.09, -2.83]]}, {"site": "O2", "mean": -3.13, "tensor": [[-1.84, 0.07, -0.4], [0.18, -3.74, 2.35], [-0.34, 2.75, -3.81]]}, {"site": "O3", "mean": -3.04, "tensor": [[-3.65, -0.6, 0.89], [-0.37, -2.46, -0.87], [1.02, -0.88, -3.0]]}]}, "structure": {"cell": {"a": 5.741, "b": 5.247, "c": 11.189, "beta": 119.11}, "sites": [["Ag", "2a", 0, 0, 0], ["Bi", "4e", 0.2074, 0.047, 0.7185], ["Nb", "2d", 0.5, 0, 0.5], ["O", "4e", 0.1566, 0.1959, 0.4229], ["O", "4e", 0.3021, 0.7653, 0.8663], ["O", "4e", 0.4175, 0.6733, 0.1371]], "relaxed_in": "r²SCAN", "starting_structure": "a calculated one from the Alexandria database"}, "ground_state": {"method": "r²SCAN", "program": "dft", "energy_above_hull_meV_per_atom": 51, "magnetic_order": "none"}, "notes_on_the_results": {"notes": ["The structure's stability wasn't tested in HSE06. In r²SCAN a vibration at Γ is imaginary, at 63i cm⁻¹.", "The remaining notes are on the crystal's structure and ground state.", "The crystal's relaxation moved far from the starting structure."]}, "run_times": {"this_property": ["HSE06 single point (20 atoms, 18 k-points): 14 s on 16 vCPUs (Intel Xeon).", "HSE06 DFPT permittivity and Born charges with their ground state (20 atoms, 18 k-points, further k-points of its own for the field's response): 3.0 min on 16 vCPUs (Intel Xeon).", "Together these used 52 vCPU-minutes."]}}